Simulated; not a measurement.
{"formula": "BaPt4In6", "space_group": "P-6m2", "property": "optical response and colour of a metal", "method": {"name": "r²SCAN", "program": "dft", "known_error": "In our tests on 21 metals, its reflectance near 633 nm missed the measured one by 4 percentage points in the median, but by 19 to 28 in copper, TiN and AuAl₂, and in an earlier test by 38 in VN."}, "notes": ["The spectrum is that of independent particles, without local fields or spin–orbit coupling. The free electrons' damping isn't calculated, but taken as 0.1 eV. The transitions between bands are smeared by 0.1 eV, and their lifetimes, which would smooth peaks and dips, are left out.", "A reflectance is a flat surface's at normal incidence, and the colour is that of its mirror reflection in daylight. They and ε are means over polarisations. The film is free-standing and has that mean ε, and the sunlight is AM1.5G. The sphere is far smaller than the wavelength, and a value for a range is a mean over photon energy. The dip is the lowest clear local minimum from 390 to 750 nm, and its place is only rough.", "The lowest plasmon is taken as the first energy at which ε₁ rises through zero with an ε₂ under 2, or under 5 if that zero is sharp. The strongest peak of energy loss can lie far higher. Over 8 eV ε₁ often grazes zero, so the plasmon can be many eV wide, and another zero could have counted. Its energy hasn't been tested against measurement."], "values": {"unscreened_plasma_energy_of_free_electrons_eV": 4.78, "least_unscreened_plasma_energy_over_polarisations_eV": 3.5, "polarisation_of_plasmon_and_onset": "along c", "lowest_plasmon_eV": 11.97, "interband_onset_eV": null, "reflectance_percent": {"450 nm": 46, "550 nm": 64, "633 nm": 68, "650 nm": 69}, "permittivity_at_633_nm": {"ε1": -10, "ε2": 16}, "dip_in_reflectance": {"wavelength_nm": 400, "reflectance_percent": 41}, "interband_ε2": {"0.5 eV": 85, "0.75 eV": 71, "1 eV": 45, "1.25 eV": 30, "1.5 eV": 22, "2 eV": 15, "3 eV": 8.9, "5 eV": 6.1}, "plasmonic_quality_−ε1/ε2_at_633_nm": 0.65, "colour_CIELAB": {"L*": 84, "a*": -3, "b*": 15, "C*": 16}, "sunlight_absorbed_by_an_opaque_piece_percent": 33, "daylight_through_a_10_nm_film_percent": 30, "width_of_hyperbolic_range_eV": 0.0, "absorption_of_a_small_sphere_in_water_um2_per_um3": {"400 to 700 nm": 23, "700 to 1350 nm": 3.9}, "mean_interband_ε2_from_800_to_2500_nm": 49}, "structure": {"cell": {"a": 7.855, "c": 4.429}, "sites": [["Ba", "1a", 0, 0, 0], ["Pt", "1c", "1/3", "2/3", 0], ["Pt", "3k", 0.7899, 0.2101, 0.5], ["In", "3j", 0.534, 0.466, 0], ["In", "3k", 0.197, 0.803, 0.5]], "relaxed_in": "r²SCAN", "starting_structure": "a calculated one from the Alexandria database"}, "ground_state": {"method": "r²SCAN", "program": "dft", "energy_above_hull_meV_per_atom": 0, "magnetic_order": "none"}, "notes_on_the_results": {"notes": ["The free electrons' plasma energy is 4.78 eV (3.5 across c and 6.6 along c). The plasmon is given for light polarised along c, where the crystal conducts best. That polarisation's ε₁ first rises through zero at 2.83 eV, but with an ε₂ of 6.7 that is too damped to count as a plasmon. The lowest zero that is sharp, or has little loss, is the plasmon at 11.97 eV.", "For light polarised along c, the ε₂ of the transitions between bands is already over 1 at 0.3 eV, the lowest energy that is looked at, so no onset is given. A clear window, in which it stays under 1 just above the plasmon, is looked for only where the plasmon lies under 5 eV.", "At 633 nm, by axis, ε is −8.2 + 20i across c and −14 + 8.2i along c. Depending on the polarisation, it reflects 63% across c and 79% along c, a contrast of 16 points.", "Between 0.5 and 5 eV, a small sphere of it in water absorbs with its most prominent peak at 2.55 eV, where its cross-section for each volume is 34 μm² per μm³ and ε is −2.9 + 4.5i for the polarisation that absorbs most. By 5 eV that cross-section has risen further, to 81. The sphere's plasmon needs ε₁ near −3.5 and a small ε₂.", "From 2.84 eV to 3.61 eV, ε₁ is negative for one polarisation and positive for another, and that is the widest of several such stretches. But to count as hyperbolic it has to be larger in size than ε₂ in both, and no such range is 0.05 eV wide. Within that stretch it comes nearest at 3.42 eV, where ε is −3.1 + 10i across c and 3.5 + 11i along c."]}, "run_times": {"this_property": ["r²SCAN single point with independent-particle optics (11 atoms, 360 k-points, 176 bands, k·p interpolation between the k-points): 2.5 min on 4 vCPUs (AMD EPYC)."]}}